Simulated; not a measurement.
{"formula": "Zn2Fe(PO4)2", "space_group": "P-1", "property": "lattice thermal conductivity", "of": {"temperature_K": 300}, "method": {"name": "the phonons' Boltzmann equation with three-phonon, four-phonon and isotope scattering but none by spins, and wave-like tunnelling between branches, on forces from r²SCAN+U", "program": "The DFT code, phono3py 4.13 and FourPhonon 1.3, with our own scripts for the force constants", "known_error": "In our test of r²SCAN near 300 K on 7 crystals with such strongly damped phonons, it was typically a factor of 1.4 from the measured value, and mostly too low. None of those was a metal or a magnet, or held hydrogen."}, "notes": ["The crystal is taken as perfectly ordered, and any mixing of its elements on one kind of site, as in a solid solution, would usually lower the conductivity, and greatly if their masses differ widely.", "The conductivity is a mean over directions, for the perfect lattice as it is at 0 K, whether or not that survives to this temperature.", "The force constants were fitted to the forces in 142 randomly displaced supercells, with Born charges found by perturbation theory with PBEsol+U, on the crystal as relaxed in that, with a U of 3.5 eV on Fe.", "The forces are those of the ferromagnetic state that was calculated, at 0 K. Heat that the spins carry is left out, and so is their scattering of phonons. That scattering would lower the lattice's part, above all where the spins are disordered. In our test at 300 K, MnF₂, MnO and MnTe, and NiO and Fe₂O₃ with a U, came out at 0.7 to 1.4 times their measured conductivities, but Cr₂O₃ at 3.4 times.", "The strongest bonds set the cubic forces' share, which says little of a loosely held atom.", "The carriers' medians are weighted by the heat that each mode carries, and that of the free path needn't be the product of the other two. These medians follow whichever modes still carry the heat, so more scattering can raise them.", "Branches are counted from the lowest at each wavevector.", "The phonons' mesh has 567 wavevectors, and a listed mode's share of the heat is that of all its equivalent wavevectors together. The modes nearest Γ also stand for the longer waves that the mesh misses, so their shares, and those of the lowest frequencies, depend on the mesh. The four-phonon rates are sampled at random, so the lifetime and share of a mode that is scattered mostly that way can be far off.", "Tunnelling between branches is in the conductivity, and is left out of the shares of the heat and of the medians.", "An element's sites are numbered in the order in which the structure lists them.", "The heat capacity and the diffusivity too are the vibrations' alone.", "Wavevectors q are in the reciprocal axes of the conventional cell.", "The remaining notes are on the crystal's structure and ground state.", "The crystal's structure is within 0.1 Å of space group P-3.", "In our tests on oxides, the gap in r²SCAN with a U missed measured ones by 0.5 eV on average, and was about as often too wide as too narrow.", "r²SCAN+U can choose the wrong magnetic order, or give one to a crystal that really has none.", "With a U, an order of the d orbitals can distort a crystal far more than it really does."], "caution": "Some of these results are doubtful; see the notes after them.", "structure": {"cell": {"a": 5.003, "b": 5.038, "c": 7.174, "alpha": 89.74, "beta": 89.59, "gamma": 60.46}, "sites": [["Zn", "2i", 0.3335, 0.3309, 0.7214], ["Fe", "1a", 0, 0, 0], ["P", "2i", 0.333, 0.3332, 0.2501], ["O", "2i", 0.0462, 0.3256, 0.1752], ["O", "2i", 0.327, 0.6257, 0.1753], ["O", "2i", 0.3335, 0.33, 0.459], ["O", "2i", 0.3732, 0.9501, 0.8259]], "relaxed_in": "r²SCAN+U (U = 2.5 eV on Fe)", "starting_structure": "a calculated one, made by putting other elements into a structure from the Materials Project or the Crystallography Open Database and relaxing it with the learned potential PET-OMat"}, "values": {"conductivity_W_per_m_K": 2.3, "conductivity_by_axis_W_per_m_K": {"a": 2.4, "b": 2.4, "c": 2.2}, "principal_conductivities_W_per_m_K": [2.1, 2.4, 2.5], "isotopically_pure_conductivity_W_per_m_K": 2.3, "conductivity_in_100_nm_grains_W_per_m_K": 1.9, "conductivity_by_axis_within_one_100_nm_grain_W_per_m_K": {"a": 1.9, "b": 1.9, "c": 1.8}, "frequency_below_which_heat_is_carried_in_100_nm_grains_cm-1": {"50%": 65, "90%": 200}, "percent_of_heat_by_the_lowest_three_branches_in_100_nm_grains": 72, "lattice_thermal_diffusivity_mm2_per_s": 1.0, "isochoric_heat_capacity_MJ_per_m3_K": 2.34, "heat_carriers": {"median_free_path_nm": 22, "median_speed_km_per_s": 3.0, "median_lifetime_ps": 6.1, "percent_of_heat_capacity_that_carries_half_the_heat": 0.54}, "frequency_below_which_heat_is_carried_cm-1": {"50%": 56, "90%": 162}, "percent_of_heat_by_frequency_cm-1": {"0 to 50": 39, "50 to 100": 41, "100 to 150": 9, "150 to 200": 3, "200 to 250": 2, "250 to 300": 2, "over 300": 4}, "percent_of_heat_by_branch": {"1": 19, "2": 38, "3": 21, "4": 3, "5": 3, "6": 2, "7 to 39": 14}, "modes_that_carry_the_most_heat": [{"branch": 2, "at": "q = (0, 1/9, 0)", "equivalent_wavevectors": 2, "frequency_cm-1": 27, "speed_km_per_s": 3.4, "lifetime_ps": 36, "percent_of_heat": 3.9}, {"branch": 2, "at": "q = (1/9, 1/9, 0)", "equivalent_wavevectors": 2, "frequency_cm-1": 29, "speed_km_per_s": 3.3, "lifetime_ps": 35, "percent_of_heat": 3.6}, {"branch": 3, "at": "q = (0, 1/9, 0)", "equivalent_wavevectors": 2, "frequency_cm-1": 56, "speed_km_per_s": 6.3, "lifetime_ps": 8.2, "percent_of_heat": 3.0}, {"branch": 3, "at": "q = (0, 0, 1/7)", "equivalent_wavevectors": 2, "frequency_cm-1": 43, "speed_km_per_s": 6.3, "lifetime_ps": 9.9, "percent_of_heat": 2.9}, {"branch": 3, "at": "q = (1/9, 1/9, 0)", "equivalent_wavevectors": 2, "frequency_cm-1": 55, "speed_km_per_s": 5.8, "lifetime_ps": 8.6, "percent_of_heat": 2.7}, {"branch": 2, "at": "q = (0, 0, 1/7)", "equivalent_wavevectors": 2, "frequency_cm-1": 23, "speed_km_per_s": 3.3, "lifetime_ps": 27, "percent_of_heat": 2.2}, {"branch": 3, "at": "q = (1/9, 0, 0)", "equivalent_wavevectors": 2, "frequency_cm-1": 56, "speed_km_per_s": 6.0, "lifetime_ps": 6.1, "percent_of_heat": 2.0}, {"branch": 3, "at": "q = (1/9, 1/9, −1/7)", "equivalent_wavevectors": 2, "frequency_cm-1": 66, "speed_km_per_s": 5.8, "lifetime_ps": 7.7, "percent_of_heat": 1.9}], "heat_capacity_weighted_anharmonic_linewidth_percent_of_frequency": 5.1, "cubic_forces_at_classical_thermal_displacements_percent_of_harmonic": 15, "four_phonon_percent_of_heat_carrying_phonons_scattering": 29, "tunnelling_percent_of_conductivity": 16}, "ground_state": {"method": "r²SCAN+U", "program": "dft", "energy_above_hull_meV_per_atom": 5, "magnetic_order": "ferromagnetic", "kind_of_order_is_decided_in_this_method": false}, "notes_on_the_results": {"notes": ["Those differ slightly, which adds to the error of any difference between the runs, and can by itself fail a check.", "The direction of the lowest principal value lies 25° from c.", "The conductivity would be 44% higher without four-phonon scattering, and unchanged in the relaxation-time approximation.", "Our own correction for the longest sound waves, which phono3py's mesh samples poorly, gives 15% of the conductivity.", "The grains' walls are taken to scatter every phonon. The conductivity in grains includes 0.37 W/(m K) of tunnelling, which was calculated again with the walls' scattering added to the modes' widths. The values by axis within one grain include tunnelling.", "Tunnelling isn't calculated again for the mean values without four-phonon scattering and with one isotope of each element, but is held at 0.37 W/(m K).", "By the fitted force constants, the lowest optical mode at Γ is 85 cm⁻¹, moving the atoms mostly along a, with 57% of its kinetic energy on Zn, 30% on O (10% on O1) and 13% on P; and the lowest mode of the waves that double the cell, at q = (0, 0, 1/2), is 45 cm⁻¹, with 41% of its kinetic energy on Zn, 32% on O (12% on O1 and 10% on O4), 14% on P and 13% on Fe. A mode can be low because its atoms are heavy, so these shares needn't show which atom is held most loosely.", "At 300 K its phonons are strongly damped. Heat then also shifts their frequencies, which is left out, and can change the value by a third or more.", "A separate calculation of its harmonic spectrum, by frozen waves, found no imaginary mode at its own wavevectors.", "The remaining notes are on the crystal's structure and ground state.", "The crystal's relaxation began in space group P-3 with 13 atoms in the primitive cell, and didn't keep that symmetry.", "The magnetic order is undecided, since the lowest states are too close to rank with confidence.", "The gap depends on the order: in r²SCAN+U and on the same k-points, another state, with opposed spins and no net moment, has a gap that is 0.10 eV wider."]}, "run_times": {"this_property": ["Drawing of randomly displaced supercells: 3 s on 4 vCPUs (AMD EPYC).", "r²SCAN+U single point, 141 runs (spin-polarised): from 19 s (65 atoms, 4 k-points) to 2.3 min (65 atoms, 6 k-points) on 16 vCPUs, summing to 2.0 h.", "r²SCAN+U single point, 2 runs (39 atoms, 6 k-points, spin-polarised): 46 s to 1.7 min each on 4 vCPUs (AMD EPYC).", "r²SCAN+U single point, 3 runs (spin-polarised): from 2.8 min (39 atoms, 2×2×2 k-mesh) to 12 min (65 atoms, 4 k-points) on 16 vCPUs (AMD EPYC), summing to 25 min.", "PBEsol+U single point, 4 runs (13 atoms, spin-polarised): from 11 s (48 k-points, light settings) to 23 s (75 k-points) on 4 vCPUs (AMD EPYC), summing to 61 s.", "PBEsol+U search for the lowest filling of the orbitals, 2 runs (13 atoms, 18 k-points, spin-polarised, light settings): 9 to 13 s each on 4 vCPUs (AMD EPYC).", "PBEsol+U relaxation, 2 runs (13 atoms, spin-polarised): 25 s (75 k-points, 8 steps) and 27 s (288 k-points, 2 steps) on 16 vCPUs (AMD EPYC).", "PBEsol+U single point with band energies, 2 runs (13 atoms, 288 k-points, spin-polarised): 18 s (bands at 14 k-points) and 22 s (bands at 195 k-points) on 16 vCPUs (AMD EPYC).", "PBEsol+U DFPT permittivity and Born charges with their ground state (13 atoms, 108 k-points, further k-points of its own for the field's response, spin-polarised): 1.9 min on 16 vCPUs (AMD EPYC).", "phono3py and FourPhonon, phonon Boltzmann transport with three-phonon scattering and randomly sampled four-phonon processes, after a fit of force constants to given forces (13 atoms, 567 three-phonon q-points): 6.9 min on 16 vCPUs (AMD EPYC).", "Together these used 41 vCPU-hours."]}}